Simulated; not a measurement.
{"formula": "BaZnCm2O5", "space_group": "I4/mcm", "property": "altermagnetism and spin splitting", "method": {"name": "r²SCAN", "program": "dft", "known_error": "Its classing of a given order agreed with a second analysis for all 137 antiferromagnets in our tests, and r²SCAN overstated the largest splitting by 40% in the one metal that we set against photoemission (Yang et al., arXiv:2405.12575)."}, "notes": ["These values belong to the calculated collinear order, which may well not be the real one, and another order would have others.", "The remaining notes are on the crystal's structure and ground state.", "Nearly all the compounds of Cm from which the hull is built are copies of like elements' compounds, so a missing competing phase is likelier than usual.", "The gap in r²SCAN is typically 20 to 30% too narrow, by our tests.", "With spin–orbit coupling a gap in r²SCAN is usually too narrow, so it needn't be nearer the real one than the gap without.", "r²SCAN can choose the wrong magnetic order, or give one to a crystal that really has none."], "structure": {"cell": {"a": 6.71, "c": 11.551}, "sites": [["Ba", "4a", 0, 0, 0.25], ["Zn", "4b", 0, 0.5, 0.25], ["Cm", "8h", 0.1739, 0.6739, 0], ["O", "4c", 0, 0, 0], ["O", "16l", 0.1458, 0.6458, 0.3688]], "relaxed_in": "r²SCAN", "starting_structure": "a guess, made by putting other elements into another crystal's structure, with its cell estimated from like compounds, by learned potentials and a fit to DFT's volumes"}, "values": {"is_altermagnet": true, "largest_spin_moment_within_a_sphere_μB": 6.31, "wave_type": "d", "mean_splitting_in_the_top_1_eV_of_filled_states_eV": 0.037, "mean_splitting_in_the_bottom_1_eV_of_empty_states_eV": 0.028, "largest_splitting_in_those_filled_states_eV": 0.251, "is_clearly_below_other_sorts_of_order": false, "best_other_order_less_best_altermagnet_meV_per_magnetic_atom": 0.0}, "ground_state": {"method": "r²SCAN", "program": "dft", "energy_above_hull_meV_per_atom": 0, "magnetic_order": "antiferromagnetic"}, "notes_on_the_results": {"notes": ["In the calculated order, spins are parallel out to 3.30 Å, and opposed in all of the Cm–Cm pairs at 3.51 Å and in none at 4.96 Å. The real crystal's pattern can be another.", "It is an altermagnet, of d-wave type. No translation or inversion takes one spin's atoms to the other's, but a fourfold rotation does. So the two spins' bands are split, with a sign that changes across two surfaces through Γ. Of the orders that were searched, the best that isn't an altermagnet lies within 0.5 meV per Cm of it, which is too close to rank. That compares the best order of each sort on the structure and k-points of the search's rougher runs, and so leaves out what each gains by relaxing. The two oppose about the same shares of the near pairs of spins, so a list of orders by those shares may show them as one. An order that alternates from cell to cell is no altermagnet. For each of the 3 distinct ways to double the cell, the one that is most like this order was also run, with no atom moved from this order's own relaxed structure. The lowest of those, which alternates across the (001) planes, lies within 0.5 meV per Cm of it, which is too close to rank. The energy that is given for the best other order counts the lowest of the doubled cells too.", "The splittings leave out spin–orbit coupling, and are between each band and the same band of the other spin at its k-point. A mean splitting is over a mesh of 251 k-points that is skewed to keep off the planes where symmetry allows no splitting. The largest splitting found in the top 1 eV of the filled states is 0.25 eV, between −0.46 and −0.21 eV from the valence top, at a point near k = (0.2, 0.2, 1). Bands are paired in order of energy, which understates a splitting where they cross. Here k is in the reciprocal axes of the conventional cell."]}, "run_times": {"this_property": ["r²SCAN single point with band energies (18 atoms, 144 k-points, bands at 125 k-points, spin-polarised): 73 s on 16 vCPUs (Intel Xeon).", "r²SCAN single point, 4 runs (spin-polarised): from 23 s to 79 s (both of those: 36 atoms, 64 k-points) on 16 vCPUs (Intel Xeon), summing to 3.1 min.", "Together these used 69 vCPU-minutes."]}}